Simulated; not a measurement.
{"step": "Ir(C2H4)2(acac)* + O* → Ir(CH3C(O)CC(CH3)O)(C2H4)2* + OH*", "covered_by": "O*, 14 in the cell, or 7.7 a nm²", "abbreviations": {"acac": "acetylacetonate, C5H7O2"}, "face": "Ir(211)", "about": "Part of a network of reactions for the thermal atomic layer deposition of Ir on itself. The slab was cut from the crystal at rev-vdW-DF2's lattice (a = 3.859 Å), and is 8.5 Å thick, with its lowest 50% of atoms held. It has (111) terraces three atoms wide, between (100) steps. In rev-vdW-DF2's tests of this slab with Cl, CO and an adatom, a finer k-mesh than the energies' moved an energy of adsorption by up to 0.008 eV (0.4%), a wider cell (where the site was the same) by 0.009 eV (0.5%), and more held layers by 0.02 eV (1.2%), where the percentages are of those energies' mean size.", "method": "Plane-wave PAW DFT in our DFT code. rev-vdW-DF2 made the structures and vibrations, from starts that learned potentials proposed, and r²SCAN+rVV10, optB88-vdW and RPBE are single points on those structures. optB88-vdW is close kin to rev-vdW-DF2, so their agreement shows little. RPBE has no dispersion, so it binds large fragments too weakly, to the slab and to each other. A star marks what is adsorbed. Energies are electronic, with no zero-point energy unless they say so. PET-MAD ran with D3 dispersion. The slab is Ir120, with its lowest 60 atoms held, in a cell of 1.82 nm² by 27.5 Å, with a dipole correction. Its k-mesh is 2×2 shifted for structures and 2×2 shifted for energies, which are extrapolated from a Gaussian smearing of 0.2 eV. Each energy had a search for lower electronic states. rev-vdW-DF2's also tested for a magnet, and the other methods have spin only where it found one. In a bond or a structure the slab's atoms are marked (s) and the layer's (l), and z is from the slab's highest atom under the layer alone. Atoms count as bonded within 1.22 times the sum of their covalent radii plus 0.1 Å, and hollows of different stacking aren't told apart. Wavenumbers are with the slab held still, so by the reduced mass the stretch of a bond to one of its atoms is too low, by up to about half where that atom is much the lighter. The layer is held still too, so the stretch of a heavy atom's bond to one of its light atoms can be several times too low. The layer's copies are spectators, and whatever the equation names is added to them. Every structure has that same count, which stay whole on the slab but are arranged anew, and its energy is taken against the layer alone, as its own search arranged it, which needn't be the lowest way. What is added can squeeze the spectators into the rest of a small cell, which can cost more than on a wide face at this coverage. Only a metal atom that is added, bare or in a complex, may bond to spectators, and not if one of its ligands is their like. Any other bond to one counts as another species, and so as another step. Whether such a layer would form, or last at a process's temperature, isn't tested here. Each reactant and product is at its lowest found, in a cell of its own with the whole layer. But Ir(C2H4)2(acac)* was sought by landing the free molecule, so a lower form may lie behind a barrier. A path may pass through such a form, and the values still count from the given one.", "the_layer_alone_in_rev-vdW-DF2": {"copies_by_their_bonds": {"O to 2 Ir": 10, "O to 3 Ir": 4}}, "search": "The learned potential PET-MAD began 18 scans and 40 guesses with the bonds half made, tried tops in 64 further arrangements of the spectators, and refined the lowest. DFT tried 3 of its lowest paths, and a lower one may exist. Moves between sites, of the spectators too, are taken to be faster than the step.", "known_errors": ["Against 15 barriers of small molecules on Ru, Rh, Ir and NiAl, derived from measurements (three are those of functionals that match molecular beams, one of them RPBE), the mean absolute error was 0.41 eV (46% of the mean size) in rev-vdW-DF2, 0.50 (55%) in r²SCAN+rVV10, 0.35 (39%) in optB88-vdW and 0.16 (18%) in RPBE. On average rev-vdW-DF2 put the 7 from the gas 0.56 eV (77%) too low, the 5 splittings on the surface 0.29 eV (31%) too low and the 3 recombinations 0.28 eV (22%) too high. In rev-vdW-DF2, 29 differences between them of over 0.2 eV (0.87 on average) were 58% off, and 86% had the right sign. So rev-vdW-DF2 missed our pass mark (0.2 eV and 25%, with differences under 50% off and 85% right in sign). RPBE met it. Trends between faces are barely tested. No measured case had a halogen, a precursor or a large ligand, or was on Mo or a silicide.", "In all 26 whole reactions that were checked against tabulated enthalpies (of metal halides, carbonyls and RuO₄), all four methods put the way from the gaseous precursor to the film too far uphill, by a mean 1.6 to 1.9 eV a molecule (47% to 57% of the mean size). Their spread doesn't show this error, and how it's shared among the steps is unknown.", "That check is of clean faces. Among spectators only two values were checked, water's binding among O on Ru and CO's barrier to burning among O on Rh (with 0.44 of a layer, against the measured 0.5), and the mean absolute error was 0.18 eV (20% of the mean size) in rev-vdW-DF2, 0.33 (37%) in r²SCAN+rVV10, 0.18 (21%) in optB88-vdW and 0.27 (30%) in RPBE. These are too few for a pass.", "A lower arrangement may exist. A fragment that is no step's reactant has seldom had such a start.", "Of 161 random states and tops on covered faces, a search twice as long from another seed found one lower by over 0.1 eV for 29 (18%), by 1.12 eV at most, and only a higher one for 25. It found one for 1 of the 2 that had none.", "In 14 random cases with no spin in the narrower cells, VASP's r²SCAN+rVV10 gave the saddles' heights over their two ends within 0.008 eV of this program's on average (1.0% of their mean size), and 0.04 eV at worst."], "outcome": "The top is a saddle that was converged on DFT's forces, with a negative curvature along its mode. DFT relaxations from its two sides gave the structures before and after it. Those could stop at 0.05 eV/Å, so either may be a shelf and no true minimum.", "top_above_the_reactants_eV": {"covered": {"rev-vdW-DF2": 2.49, "r²SCAN+rVV10": 2.32, "optB88-vdW": 2.72, "RPBE": 3.5, "range": "1.18 eV, 43% of their mean size (0.40 eV without RPBE)"}, "clean": {"rev-vdW-DF2": 1.64, "r²SCAN+rVV10": 1.8, "optB88-vdW": 1.59, "RPBE": 1.42}}, "rise_of_the_top_from_the_clean_face_eV": {"rev-vdW-DF2": 3.17, "r²SCAN+rVV10": 3.03, "optB88-vdW": 3.08, "RPBE": 4.1, "range": "1.07 eV, 32% of their mean size (0.14 eV without RPBE)", "signs": "agree"}, "rates": {"about": "By transition-state theory, at kT/h over the highest in free energy of the top and the two sides, with no tunnelling, diffusion or count of equivalent paths. Where two fragments meet, a constant is per site, and is to be multiplied by both coverages. The adsorbate's atoms vibrate harmonically on a rigid slab, with imaginary modes and those under 50 cm⁻¹ raised to that, which understates the entropy of what is loosely bound. They leave out the layer's own vibrations and the entropy of its arrangements. The products apart have no energy here, so no rise to them is counted.", "°C": [200, 300, 400], "forward": {"rev-vdW-DF2_zero_point_change_to_the_top_eV": -0.21, "rev-vdW-DF2_prefactor_over_the_top_at_300_°C_per_s": "1.1e+12", "log10_rate_constant_per_s": {"rev-vdW-DF2": [-12.3, -8.0, -5.0], "r²SCAN+rVV10": [-10.5, -6.5, -3.7], "optB88-vdW": [-14.7, -10.0, -6.7], "RPBE": [-23.1, -16.9, -12.6], "range": [12.6, 10.4, 8.9], "range_without_RPBE": [4.2, 3.5, 3.0]}}}, "in_rev-vdW-DF2": {"apart": {"Ir(C2H4)2(acac)*": "Ir to 1 Ir; Ir to a spectator's O", "O*": "O to 3 Ir"}, "along_the_path": {"before": {"eV_against_the_top_on_the_structures_mesh": -0.93, "parting_C20–H21_Å": 1.1, "forming_H21–O28_Å": 2.21, "bonded": "Ir to 2 Ir; C to 1 Ir (×2); O to 1 Ir (×2)"}, "top": {"eV_against_the_top_on_the_structures_mesh": 0.0, "parting_C20–H21_Å": 1.52, "forming_H21–O28_Å": 1.15, "bonded": "Ir to 2 Ir; C to 1 Ir (×2); O to 1 Ir (×2)"}, "after": {"eV_against_the_top_on_the_structures_mesh": -0.18, "parting_C20–H21_Å": 2.38, "forming_H21–O28_Å": 0.98, "bonded": "Ir to 2 Ir; C to 1 Ir (×2); O to 1 Ir (×2)"}}, "at_the_top": {"bonds_to_the_slab_Å": {"Ir1–Ir(s)": [2.71, 2.79], "C18–Ir(s)": [2.21], "O19–Ir(s)": [2.09], "C20–Ir(s)": [2.06], "O28–Ir(s)": [1.85]}, "own_bonds_Å": {"Ir1–C2": 2.11, "Ir1–C5": 2.14, "C2–C5": 1.44, "Ir1–C8": 2.13, "Ir1–C11": 2.16, "C8–C11": 1.41, "C14–C18": 1.5, "Ir1–O19": 2.11, "C18–O19": 1.41, "C18–C20": 1.43, "C20–C22": 1.45, "C22–C23": 1.49, "Ir1–O27": 2.15, "C22–O27": 1.27, "H21–O28": 1.15}, "bader_charge_e": -0.36, "bader_charges_e": {"Ir1": 0.72, "C2": -0.07, "C5": -0.11, "C8": -0.08, "C11": -0.11, "C14": 0.04, "C18": 0.38, "O19": -0.94, "C20": -0.28, "C22": 0.81, "C23": 0.01, "O27": -1.07, "O28": -0.82}, "work_function_eV": {"the_layer_alone": 6.82, "with_it": 5.46}, "wavenumbers_cm-1": "1092i 35 64 66 80 96 109 120 131 139 145 161 167 180 195 211 218 246 256 269 335 387 395 410 422 435 486 495 505 529 559 622 649 708 770 784 790 816 823 886 902 907 961 975 981 986 993 1001 1011 1019 1063 1112 1140 1188 1193 1205 1214 1241 1332 1353 1357 1389 1405 1411 1415 1417 1422 1438 1454 1471 2926 2933 2998 3000 3001 3002 3015 3025 3042 3054 3073 3084 3106 3112", "to_the_nearest_spectators_Å": ["H13–O(l) 2.44", "H12–O(l) 2.52", "H26–O(l) 2.62"], "structure_Å": "Ir1 0.00 0.00 2.19; C2 -1.20 -0.71 3.78; H3 -0.68 -0.87 4.72; H4 -2.09 -0.08 3.85; C5 -1.16 -1.71 2.74; H6 -2.08 -1.88 2.17; H7 -0.58 -2.63 2.91; C8 1.56 -0.76 3.43; H9 1.26 -1.63 4.03; H10 1.95 0.08 4.00; C11 1.94 -0.95 2.08; H12 2.61 -0.23 1.61; H13 1.96 -1.96 1.66; C14 -3.20 2.84 2.55; H15 -4.02 2.28 2.08; H16 -3.14 2.52 3.61; H17 -3.41 3.91 2.52; C18 -1.88 2.53 1.89; O19 -1.71 1.14 1.73; C20 -0.77 3.44 1.87; H21 -1.13 4.91 1.99; C22 0.58 3.09 2.26; C23 1.58 4.17 2.50; H24 1.48 4.50 3.55; H25 2.60 3.81 2.35; H26 1.37 5.05 1.87; O27 0.95 1.90 2.53; O28 -1.46 5.99 1.77; Ir(s) -0.93 0.89 -0.20; Ir(s) -0.29 -1.65 -0.04; Ir(s) -1.46 3.47 -0.07; Ir(s) -1.90 6.16 -0.02; O(l) 1.88 -4.06 0.43; O(l) 3.62 1.83 0.58; O(l) 2.50 7.07 0.64"}}, "notes": ["Some of the clean face's values are from a cell of another width.", "The two faces' tops are bound in unlike ways, so their difference includes a change of path."], "doubts": ["Some of these results are doubtful; see the notes after them."], "notes_on_the_results": {"doubts": ["On PET-MAD 16 of 112 starts of Ir(C2H4)2(acac)* on the clean face broke up, so it may split as it lands. Its state is only the lowest that stayed whole."]}, "run_times": ["a search for a fragment's layers with the learned potential PET-MAD (158 atoms): 4,424 s on 16 vCPUs (AMD EPYC).", "anneals by molecular dynamics, and relaxations with a learned potential, and not DFT (134 atoms): 85 s on one shared H100.", "relaxations with a learned potential, and not DFT (134 atoms): 1 s on one shared H100.", "rev-vdW-DF2 relaxation of a slab in our DFT code, 4 runs (134 atoms): 183 to 268 s each on 16 vCPUs (AMD EPYC, Intel Xeon).", "rev-vdW-DF2 single point on a slab in our DFT code, with a search for lower electronic states, 4 runs (134 to 162 atoms): 111 to 935 s each on 16 vCPUs (AMD EPYC, Intel Xeon).", "a search for a fragment's poses with the learned potential PET-MAD (147 atoms): 2,318 s on 16 vCPUs (AMD EPYC).", "a search for a step's saddles with the learned potential PET-MAD, 2 runs (148 to 162 atoms): 1,528 to 3,082 s each on 16 vCPUs (AMD EPYC, Intel Xeon).", "a search for a fragment's poses among spectators with the learned potential PET-MAD (161 atoms): 1,861 s on 16 vCPUs (AMD EPYC).", "rev-vdW-DF2 search for a saddle and its ends in our DFT code, with the learned potential PET-MAD choosing the steps (162 atoms): 5,094 s on 16 vCPUs (Intel Xeon).", "r²SCAN+rVV10 single point on a slab in our DFT code, with a search for lower electronic states, 2 runs (134 to 162 atoms): 457 to 823 s each on 16 vCPUs (AMD EPYC, Intel Xeon).", "optB88-vdW single point on a slab in our DFT code, with a search for lower electronic states, 2 runs (134 to 162 atoms): 115 to 332 s each on 16 vCPUs (AMD EPYC, Intel Xeon).", "RPBE single point on a slab in our DFT code, with a search for lower electronic states, 2 runs (134 to 162 atoms): 121 to 224 s each on 16 vCPUs (Intel Xeon).", "rev-vdW-DF2 force constants of an adsorbate by finite differences in our DFT code, 5 runs (162 atoms): 1,265 to 2,872 s each on 16 vCPUs (AMD EPYC, Intel Xeon)."]}